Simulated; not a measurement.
{"formula": "BaTi2O5", "space_group": "C2/m", "property": "surface energy and band edges", "of": {"face": "(0 1 0)", "termination": "BaTi2O5, with BaTi2O5 at 1.94 Å beneath it as cut"}, "method": {"name": "r²SCAN on a slab, with HSE06 for the band edges that are marked so", "program": "dft", "known_error": "In our tests on ten faces, ionisation energies were on average 0.4 eV off in HSE06 and 0.8 in r²SCAN, and up to 1.1 and 1.7 too low (MgO), and seven faces' affinities 0.3 and 0.4 eV off on average, and up to 0.9 and 1.2; the surface energy is untested."}, "notes": ["The band edges are the crystal's own, and leave out the face's states in the gap.", "The cut breaks 15.3 Ba–O (2.70 to 3.25 Å) and 7.6 Ti–O (1.94 to 2.01 Å) bonds per nm², for the two new faces together.", "The slab is bare and stoichiometric. A learned potential (PET-OMat) chose its cut and starting positions, from which r²SCAN relaxed it, with its middle held. A reconstruction may have been missed.", "The remaining notes are on the crystal's structure and ground state.", "A measured crystal that otherwise matches it is reported with a distortion to a lower symmetry, which the calculated one lacks.", "A real form can lie above another if it is made at high pressure or temperature. DFT can also misrank two forms, as r²SCAN puts rutile above anatase, and hcp Co above bcc.", "The gap in r²SCAN is typically 20 to 30% too narrow, by our tests."], "caution": "Some of these results are doubtful; see the notes after them.", "structure": {"cell": {"a": 16.938, "b": 3.885, "c": 9.525, "beta": 103.04}, "sites": [["Ba", "2a", 0, 0, 0], ["Ba", "4i", 0.1311, 0, 0.4843], ["Ti", "4i", 0.2945, 0, 0.1267], ["Ti", "4i", 0.3331, 0, 0.8031], ["Ti", "4i", 0.4617, 0, 0.2907], ["O", "2d", 0, 0.5, 0.5], ["O", "4i", 0.0344, 0, 0.7085], ["O", "4i", 0.1756, 0, 0.1619], ["O", "4i", 0.2353, 0, 0.8996], ["O", "4i", 0.2887, 0, 0.6221], ["O", "4i", 0.3479, 0, 0.3133], ["O", "4i", 0.3923, 0, 0.0747], ["O", "4i", 0.4417, 0, 0.7882]], "relaxed_in": "r²SCAN", "starting_structure": "a calculated one from the Materials Project", "slab": {"atoms": 216, "thickness_A": 17.5, "surface_cell": {"a": 9.52, "b": 16.94, "gamma": 77.0}}}, "values": {"surface_energy_J_per_m2": 0.87, "ionisation_energy_eV": 5.4, "electron_affinity_eV": 3.11, "ionisation_energy_hse06_eV": 6.06, "electron_affinity_hse06_eV": 2.68, "gap_at_face_eV": 1.94, "filled_surface_states_above_valence_top_eV": 0.35, "tensile_surface_stress_averaged_over_directions_N_per_m": 1.6, "outer_atoms_move_out_from_slab_middle_A": {"Ba": {"least": -0.02, "greatest": 0.16}, "Ti": -0.13, "O": {"least": -0.11, "greatest": 0.4}}}, "ground_state": {"method": "r²SCAN", "program": "dft", "energy_above_hull_meV_per_atom": 8, "magnetic_order": "none"}, "notes_on_the_results": {"notes": ["The surface stress isn't converged with thickness: a thinner slab gives 1.9 N/m.", "The remaining notes are on the crystal's structure and ground state.", "Another structure of this formula, one from the Materials Project in space group Pnma, lies 6 meV per atom below the crystal."]}, "run_times": {"this_property": ["The learned potential PET-OMat, first guess at the structure, which DFT may not use (24 atoms): 10 s on 4 vCPUs (Intel Xeon).", "The learned potential PET-OMat, screening and relaxations of candidate slabs, 4 runs: from 12 s (at most 128 atoms) to 8.1 min (at most 128 atoms, 15 faces) on 16 vCPUs (AMD EPYC), summing to 12 min.", "r²SCAN relaxation in a fixed cell, 6 runs (cell with vacuum): from 42 s (48 atoms, 10 k-points, 9 steps) to 5.3 min (144 atoms, 2 k-points, 10 steps) on 16 vCPUs (AMD EPYC), summing to 13 min.", "r²SCAN single point, 14 runs: from 12 s (48 atoms, 3×3×3 k-mesh) to 3.6 min (72 atoms, 18 k-points, cell with vacuum) on 16 vCPUs (AMD EPYC), summing to 17 min.", "r²SCAN single point (24 atoms, 54 k-points): 19 s on 4 vCPUs (AMD EPYC).", "r²SCAN single point with band energies, 3 runs (cell with vacuum): from 96 s (72 atoms, 18 k-points, bands at 21 k-points) to 5.6 min (216 atoms, 6 k-points, bands at 14 k-points) on 16 vCPUs (AMD EPYC), summing to 9.8 min.", "r²SCAN single point with band energies, 2 runs (24 atoms, 36 k-points, bands at 1 k-point): 11 to 12 s each on 4 vCPUs (AMD EPYC).", "HSE06 single point with band energies (24 atoms, 36 k-points, bands at 2 k-points): 36 s on 16 vCPUs (AMD EPYC).", "HSE06 single point, 2 runs (cell with vacuum): 2.1 h (96 atoms, 4 k-points) and 2.9 h (144 atoms, 2 k-points) on 32 vCPUs.", "HSE06 single point (48 atoms, 8 k-points, cell with vacuum): 24 min on 16 vCPUs (AMD EPYC).", "Together these used 183 vCPU-hours.", "These runs were for 3 cuts of its faces together."]}}